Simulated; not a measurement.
{"formula": "Sr2Pb2SmCu3O8", "space_group": "P4/mmm", "property": "magnetic ground state among collinear orders", "method": {"name": "r²SCAN+U (U = 3 eV on Cu)", "program": "our DFT code", "known_error": "It can choose the wrong order, or give one to a crystal that really has none, and on three antiferromagnets of divalent Cu in our tests, r²SCAN with a U made the strongest coupling 1.3 to 1.9 times the measured one. Its competing phases and elements may have used one too. Put on one zero, their energies agreed within 0.13 meV per atom in nine of ten, but about one magnetic run in fifty ended in another state."}, "notes": ["The moments are spins alone, and a site's is that within a sphere whose radius is about 0.4 of its atom's shortest bond.", "A label such as Cu2 counts that element's sites, in the structure's order.", "The values with spin–orbit coupling rest on a further run, with no atom moved and the spins started along c. All the others leave it out. That run, and the one without it on the same k-points, are VASP's in r²SCAN+U, since our DFT code can't add it with our PAW files that hold 4f electrons in the core. VASP's hold them there too.", "Sm is calculated as trivalent, with its 4f electrons held in the core, so their moment and levels are left out. Its PAW file is pslibrary's, regenerated with an added f projector that was set by agreement with VASP.", "Sm's empty 4f level may really lie below the conduction band, and narrow the gap.", "VASP's runs for spin–orbit coupling didn't start from the ground state's filling of the orbitals, and with a U they may have ended in others.", "In our tests on ten oxides and oxychlorides of divalent Cu, the gap in r²SCAN with a U missed measured ones by 0.4 eV on average, and was from 1.0 too narrow to 0.4 too wide.", "The ground state's values with spin–orbit coupling are our DFT code's without it, plus the changes that VASP finds in r²SCAN+U, since our DFT code can't add it with our PAW files that hold 4f electrons in the core.", "Where Cu is beyond divalent, the gap and the moments can be false: r²SCAN with a U gave both to LaCuO₃, whose films are paramagnetic metals (Wang et al., arXiv:2504.07369, 2025)."], "caution": "Some of these results are doubtful; see the notes after them.", "structure": {"cell": {"a": 3.828, "c": 15.866}, "sites": [["Sr", "2g", 0, 0, 0.2211], ["Pb", "2h", 0.5, 0.5, 0.3868], ["Sm", "1a", 0, 0, 0], ["Cu", "1b", 0, 0, 0.5], ["Cu", "2h", 0.5, 0.5, 0.1079], ["O", "2g", 0, 0, 0.3828], ["O", "2h", 0.5, 0.5, 0.2516], ["O", "4i", 0, 0.5, 0.0951]], "relaxed_in": "r²SCAN+U (U = 3 eV on Cu)", "starting_structure": "a calculated one from the Materials Project"}, "values": {"magnetic_order_without_4f_moments": "antiferromagnetic", "kind_of_order_is_decided_in_this_method": true, "net_moment_without_4f_moments_μB_per_formula_unit": 0.0, "site_moments_without_4f_moments_μB": {"Cu2": [0.59, -0.59]}, "with_spin_orbit": {"sizes_of_spin_moments_without_4f_moments_μB": {"Cu": {"from": 0.0, "to": 0.64}}}, "without_it_on_the_same_k_points": {"sizes_of_spin_moments_without_4f_moments_μB": {"Cu": {"from": 0.0, "to": 0.64}}}, "list_of_orders": [{"order": "the ground state's order (spins opposed in all of the Cu2–Cu2 pairs at 3.48 Å, all at 3.83 Å and all at 12.40 Å)", "energy_meV_per_magnetic_atom": -171}, {"order": "spins opposed in none of the Cu2–Cu2 pairs at 3.48 Å, all at 3.83 Å and all at 12.40 Å", "energy_meV_per_magnetic_atom": -167}, {"order": "spins opposed in none of the Cu2–Cu2 pairs at 3.48 Å, all at 3.83 Å and none at 12.40 Å", "energy_meV_per_magnetic_atom": -167}, {"order": "spins opposed in all of the Cu2–Cu2 pairs at 3.48 Å, half at 3.83 Å and all at 12.40 Å", "energy_meV_per_magnetic_atom": -88}, {"order": "parallel spins", "energy_meV_per_magnetic_atom": 0}]}, "ground_state": {"method": "r²SCAN+U", "program": "our DFT code", "energy_above_hull_meV_per_atom": 10}, "notes_on_the_results": {"notes": ["By their coarse meshes of k-points, the list's energies can be several meV off.", "Spins are opposed in all of the Cu2–Cu2 pairs at 3.43 Å and in all at 3.83 Å. The spins form (112) layers 1.1 to 1.5 Å apart, two up and two down. The pairs that O bridges at over 140° are Cu–O–Cu at 3.83 Å (168°), all opposed.", "This is the lowest state found from 12 collinear starts. The list's distances and energies, per magnetic atom, are from rougher runs with fewer k-points, on the structure relaxed from parallel spins. With the two compared states relaxed and with the full k-points, this state lies 176 meV per magnetic atom below parallel spins. The list leaves out further states, from −86 up. In the list, the state at 0 is a metal. The atoms that count as magnetic here are 2/3 of the Cu.", "The electrons with a U may settle in several states, and this is the lowest that a search found in this cell."]}}